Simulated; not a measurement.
{"series": "Ions by the loss of Br from SiHBrIₙ, in the gas", "what_changes": "the number of I ligands, n", "about": "These values are gathered from the members' own records, and the series may have further members that aren't given here. A pair of members is compared in the methods that have both. The methods disagree on it if two put it in opposite orders, each by more than any stated margin, and it's otherwise too close to tell if one is within that margin. Signs are counted likewise. A percentage is null where the mean size is within the margin. Agreement between methods doesn't show that they're right.", "quantities": [{"quantity": "the threshold at 0 K of dissociative attachment, with the electron on what is lost, in eV", "methods_and_checks": ["A threshold is the least energy that an electron has to bring for the parts at rest, with no barrier or resonance calculated, and a negative one means that the step gives out energy. Single points in PySCF, in a triple-zeta basis with diffuse functions (quadruple zeta for CCSD(T)), on ωB97X-D3(BJ) structures, with a shared spin–orbit shift and, unless the value is vertical, zero-point energy. A member may never have been made. Each ion has the lowest form that any start reached. Other isomers weren't searched for, and may lie lower. Thresholds of attachment aren't checked against measurements."], "members": [{"member": "e⁻ + SiHBr → SiH + Br⁻", "ωB97M-V": 0.52, "PBE0-D3(BJ)": 0.49, "r²SCAN-D4": 0.45, "B2GP-PLYP-D3(BJ)": 0.46, "CCSD(T)": 0.43}, {"member": "e⁻ + SiHBrI → SiHI + Br⁻", "ωB97M-V": -0.76, "PBE0-D3(BJ)": -0.43, "r²SCAN-D4": -0.36, "B2GP-PLYP-D3(BJ)": -0.56, "CCSD(T)": -0.7}, {"member": "e⁻ + SiHBrI2 → SiHI2 + Br⁻", "ωB97M-V": 0.5, "PBE0-D3(BJ)": 0.41, "r²SCAN-D4": 0.32, "B2GP-PLYP-D3(BJ)": 0.46, "CCSD(T)": 0.45}], "agreement": {"margin": 0.05, "all methods": {"on_each_member's_sign": {"agree": 3, "disagree": 0}, "on_each_pair's_order": {"agree": 2, "disagree": 0, "too_close_to_tell": 1}}, "PBE0-D3(BJ) against ωB97M-V": {"on_each_member's_sign": {"agree": 3, "disagree": 0}, "on_each_pair's_order": {"agree": 2, "disagree": 0, "too_close_to_tell": 1}, "mean_difference": 0.07, "mean_absolute_difference_as_percent_of_the_mean_size": 25.3, "mean_absolute_difference_in_changes_between_members_as_percent_of_their_mean_size": 32.8}, "r²SCAN-D4 against ωB97M-V": {"on_each_member's_sign": {"agree": 3, "disagree": 0}, "on_each_pair's_order": {"agree": 2, "disagree": 0, "too_close_to_tell": 1}, "mean_difference": 0.05, "mean_absolute_difference_as_percent_of_the_mean_size": 36.5, "mean_absolute_difference_in_changes_between_members_as_percent_of_their_mean_size": 45.3}, "B2GP-PLYP-D3(BJ) against ωB97M-V": {"on_each_member's_sign": {"agree": 3, "disagree": 0}, "on_each_pair's_order": {"agree": 2, "disagree": 0, "too_close_to_tell": 1}, "mean_difference": 0.0333, "mean_absolute_difference_as_percent_of_the_mean_size": 16.9, "mean_absolute_difference_in_changes_between_members_as_percent_of_their_mean_size": 20.3}, "CCSD(T) against ωB97M-V": {"on_each_member's_sign": {"agree": 3, "disagree": 0}, "on_each_pair's_order": {"agree": 2, "disagree": 0, "too_close_to_tell": 1}, "mean_difference": -0.0267, "mean_absolute_difference_as_percent_of_the_mean_size": 11.2, "mean_absolute_difference_in_changes_between_members_as_percent_of_their_mean_size": 11.7}}}, {"quantity": "the threshold at 0 K of dissociative ionisation, in eV", "methods_and_checks": ["A threshold is the least energy that an electron has to bring for the parts at rest, with no barrier or resonance calculated, and a negative one means that the step gives out energy. Single points in PySCF, in a triple-zeta basis with diffuse functions (quadruple zeta for CCSD(T)), on ωB97X-D3(BJ) structures, with a shared spin–orbit shift and, unless the value is vertical, zero-point energy. A member may never have been made. Each ion has the lowest form that any start reached. Other isomers weren't searched for, and may lie lower. The check that follows covers only the members that are marked as within it. On 16 measured thresholds of dissociative ionisation (of halomethanes, three hydrides and three carbonyls), ωB97M-V is off by a mean of 0.25 eV (2.1%), which passes the limit of 3% that was set beforehand, as do its trends."], "members": [{"member": "e⁻ + SiHBr → SiH⁺ + Br + 2 e⁻", "ωB97M-V": 11.48, "PBE0-D3(BJ)": 11.83, "r²SCAN-D4": 11.98, "B2GP-PLYP-D3(BJ)": 11.56, "CCSD(T)": 11.61}, {"member": "e⁻ + SiHBrI → SiHI⁺ + Br + 2 e⁻", "ωB97M-V": 11.28, "PBE0-D3(BJ)": 11.47, "r²SCAN-D4": 11.51, "B2GP-PLYP-D3(BJ)": 11.32, "CCSD(T)": 11.33}, {"member": "e⁻ + SiHBrI2 → SiHI2⁺ + Br + 2 e⁻", "ωB97M-V": 11.07, "PBE0-D3(BJ)": 11.13, "r²SCAN-D4": 11.13, "B2GP-PLYP-D3(BJ)": 11.01, "CCSD(T)": 11.05}], "agreement": {"margin": 0.05, "all methods": {"on_each_member's_sign": {"agree": 3, "disagree": 0}, "on_each_pair's_order": {"agree": 3, "disagree": 0}}, "PBE0-D3(BJ) against ωB97M-V": {"on_each_member's_sign": {"agree": 3, "disagree": 0}, "on_each_pair's_order": {"agree": 3, "disagree": 0}, "mean_difference": 0.2, "mean_absolute_difference_as_percent_of_the_mean_size": 1.8, "mean_absolute_difference_in_changes_between_members_as_percent_of_their_mean_size": 70.7}, "r²SCAN-D4 against ωB97M-V": {"on_each_member's_sign": {"agree": 3, "disagree": 0}, "on_each_pair's_order": {"agree": 3, "disagree": 0}, "mean_difference": 0.263, "mean_absolute_difference_as_percent_of_the_mean_size": 2.3, "mean_absolute_difference_in_changes_between_members_as_percent_of_their_mean_size": 107.3}, "B2GP-PLYP-D3(BJ) against ωB97M-V": {"on_each_member's_sign": {"agree": 3, "disagree": 0}, "on_each_pair's_order": {"agree": 3, "disagree": 0}, "mean_difference": 0.02, "mean_absolute_difference_as_percent_of_the_mean_size": 0.5, "mean_absolute_difference_in_changes_between_members_as_percent_of_their_mean_size": 34.1}, "CCSD(T) against ωB97M-V": {"on_each_member's_sign": {"agree": 3, "disagree": 0}, "on_each_pair's_order": {"agree": 3, "disagree": 0}, "mean_difference": 0.0533, "mean_absolute_difference_as_percent_of_the_mean_size": 0.6, "mean_absolute_difference_in_changes_between_members_as_percent_of_their_mean_size": 36.6}}}, {"quantity": "the threshold at 0 K of dissociative attachment, with the electron on what remains, in eV", "methods_and_checks": ["A threshold is the least energy that an electron has to bring for the parts at rest, with no barrier or resonance calculated, and a negative one means that the step gives out energy. Single points in PySCF, in a triple-zeta basis with diffuse functions (quadruple zeta for CCSD(T)), on ωB97X-D3(BJ) structures, with a shared spin–orbit shift and, unless the value is vertical, zero-point energy. A member may never have been made. Each ion has the lowest form that any start reached. Other isomers weren't searched for, and may lie lower. Thresholds of attachment aren't checked against measurements."], "members": [{"member": "e⁻ + SiHBr → SiH⁻ + Br", "ωB97M-V": 2.62, "PBE0-D3(BJ)": 2.4, "r²SCAN-D4": 2.32, "B2GP-PLYP-D3(BJ)": 2.55, "CCSD(T)": 2.45}, {"member": "e⁻ + SiHBrI → SiHI⁻ + Br", "ωB97M-V": 1.07, "PBE0-D3(BJ)": 1.24, "r²SCAN-D4": 1.29, "B2GP-PLYP-D3(BJ)": 1.23, "CCSD(T)": 1.07}, {"member": "e⁻ + SiHBrI2 → SiHI2⁻ + Br", "ωB97M-V": 0.85, "PBE0-D3(BJ)": 1.01, "r²SCAN-D4": 1.06, "B2GP-PLYP-D3(BJ)": 1.01, "CCSD(T)": 0.91}], "agreement": {"margin": 0.05, "all methods": {"on_each_member's_sign": {"agree": 3, "disagree": 0}, "on_each_pair's_order": {"agree": 3, "disagree": 0}}, "PBE0-D3(BJ) against ωB97M-V": {"on_each_member's_sign": {"agree": 3, "disagree": 0}, "on_each_pair's_order": {"agree": 3, "disagree": 0}, "mean_difference": 0.0367, "mean_absolute_difference_as_percent_of_the_mean_size": 12.1, "mean_absolute_difference_in_changes_between_members_as_percent_of_their_mean_size": 22.0}, "r²SCAN-D4 against ωB97M-V": {"on_each_member's_sign": {"agree": 3, "disagree": 0}, "on_each_pair's_order": {"agree": 3, "disagree": 0}, "mean_difference": 0.0433, "mean_absolute_difference_as_percent_of_the_mean_size": 16.1, "mean_absolute_difference_in_changes_between_members_as_percent_of_their_mean_size": 29.4}, "B2GP-PLYP-D3(BJ) against ωB97M-V": {"on_each_member's_sign": {"agree": 3, "disagree": 0}, "on_each_pair's_order": {"agree": 3, "disagree": 0}, "mean_difference": 0.0833, "mean_absolute_difference_as_percent_of_the_mean_size": 8.6, "mean_absolute_difference_in_changes_between_members_as_percent_of_their_mean_size": 13.0}, "CCSD(T) against ωB97M-V": {"on_each_member's_sign": {"agree": 3, "disagree": 0}, "on_each_pair's_order": {"agree": 3, "disagree": 0}, "mean_difference": -0.0367, "mean_absolute_difference_as_percent_of_the_mean_size": 5.1, "mean_absolute_difference_in_changes_between_members_as_percent_of_their_mean_size": 13.0}}}]}